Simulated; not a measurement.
{"formula": "Ca2Zn", "space_group": "I4/mmm", "property": "plasma frequency and Fermi velocity", "method": {"name": "r²SCAN", "program": "The DFT code and BoltzTraP2 26.3.1", "known_error": "In our tests on 28 metals, its plasma frequencies missed the measured ones by 13% in the median and were mostly too high, most of all in the magnets Fe and FeSn, at 1.7 and 2.6 times the measured."}, "notes": ["BoltzTraP2 interpolated the bands from 1368 irreducible k-points. The sums over the Fermi surface are at 300 K, without spin–orbit coupling. The plasma frequency is Drude's, unscreened. All electrons are taken to have one mean free path λ, which isn't calculated. Correlations that make electrons heavier are left out."], "caution": "The crystal's structure or ground state is in some doubt; see the notes after the results.", "values": {"plasma_frequency_eV": 4.71, "rms_fermi_velocity_1e5_m_per_s": 5.73, "resistivity_times_mean_free_path_1e-16_ohm_m2": 14.1, "lowest_plasma_frequency_eV": 4.64, "highest_plasma_frequency_eV": 4.84, "resistivity_times_mean_free_path_along_best_axis_1e-16_ohm_m2": 13.2, "resistivity_times_mean_free_path_along_worst_axis_1e-16_ohm_m2": 14.7}, "structure": {"cell": {"a": 3.703, "c": 13.239}, "sites": [["Ca", "4e", 0, 0, 0.3661], ["Zn", "2a", 0, 0, 0]], "relaxed_in": "r²SCAN", "starting_structure": "a calculated one from the Open Quantum Materials Database"}, "ground_state": {"method": "r²SCAN", "program": "dft", "energy_above_hull_meV_per_atom": 0, "magnetic_order": "none"}, "notes_on_the_results": {"notes": ["The plasma frequency is 4.64 eV in the ab plane and 4.84 along c, with a root mean square of 4.71. On their own k-mesh, these sums have 0.78 states per eV and atom at the Fermi level.", "The resistivity times λ is 14.7 × 10⁻¹⁶ Ω m² in the ab plane and 13.2 along c, with a harmonic mean of 14.1.", "The remaining notes are on the crystal's structure and ground state.", "Learned potentials relaxed some other structures of this formula and put them higher, and DFT didn't calculate them, so one may still be lower."]}, "run_times": {"this_property": ["r²SCAN single point with band energies, 6 runs (3 atoms, 512 k-points): from 9 s (bands at 87 k-points) to 21 s (bands at 525 k-points) on 4 vCPUs (AMD EPYC), summing to 78 s.", "r²SCAN single point with band energies (3 atoms, 512 k-points, bands at 1,368 k-points): 9 s on 16 vCPUs (AMD EPYC).", "BoltzTraP2, band interpolation and Boltzmann transport, 4 runs (3 atoms, 4 bands): from 10 s (87 irreducible k-points) to 18 s (1,368 irreducible k-points) on 4 vCPUs (AMD EPYC), summing to 53 s.", "Together these used 11 vCPU-minutes."]}}